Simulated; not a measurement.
{"formula": "Cu2InAlSe4", "space_group": "I-4", "property": "point defect", "of": {"defect": "In on Cu's site", "site": ["Cu", "2c", 0, 0.5, 0.25]}, "method": {"name": "HSE06 supercell at one k-point, with the atoms held where r²SCAN left them after a search in PBEsol, and corrected for its size", "program": "VASP 6.6.1, with our DFT code for the band gap and the permittivities, and pydefect 0.10.1 for the correction"}, "notes": ["Only the nearest neighbours are listed, so longer bonds may be left out.", "The remaining notes are on the crystal's structure and ground state.", "r²SCAN puts Cu's and Ag's filled d levels too high, so such a compound's gap is typically 0.6 to 1.1 eV too narrow, and can close."], "caution": "Some of these results are doubtful; see the notes after them.", "values": {"host_band_gap_eV": 1.47, "stable_charges": null, "transition_levels": [{"charges": "+2/+1", "above_valence_band_eV": null, "below_conduction_band_eV": null}, {"charges": "+1/0", "above_valence_band_eV": null, "below_conduction_band_eV": null}]}, "structure": {"cell": {"a": 5.697, "c": 11.364}, "sites": [["Cu", "2a", 0, 0, 0], ["Cu", "2c", 0, 0.5, 0.25], ["In", "2b", 0, 0, 0.5], ["Al", "2d", 0, 0.5, 0.75], ["Se", "8g", 0.2337, 0.2368, 0.8681]], "relaxed_in": "r²SCAN", "starting_structure": "a calculated one from the Materials Project"}, "ground_state": {"method": "r²SCAN", "program": "our DFT code", "energy_above_hull_meV_per_atom": 4, "magnetic_order": "none"}, "notes_on_the_results": {"notes": ["Charges from +2 to 0 were calculated, in a supercell of 48 atoms whose images lie 10.7 Å apart. There, at one mean-value k-point, away from Γ, VASP relaxed 13 defect structures with PBEsol, and then, with r²SCAN, the best at each charge that the defect held. A relaxation stops, often at its first step in the second functional, once it is predicted to gain under 4 meV more in the first or 8 meV in the second, and that gain is counted. One that runs out of steps may have up to 50 meV left. The size correction (after Kumagai and Oba) uses a static permittivity of 10.8 to 11.3 by axis. Of two sites it is on the one that is lowest at a charge of +2, by 0.01 eV in PBEsol. Its other charges were started only there, and on another site its levels may differ.", "VASP then ran HSE06 on four of the defect's structures and on the perfect cell, with the atoms held. Those are the states that were stable in r²SCAN or might become so, and the hybrid hasn't tested any other charge. The valence-band top is the perfect cell's highest level, moved by r²SCAN's step from its k-point to the true top, and the gap of 1.5 eV is HSE06's by our DFT code.", "As the Fermi level rises through the gap, the defect's charge seems to go from +2 to +1, then 0. (+2/+1) isn't settled: at a charge of +1, the study in r²SCAN, with self-interaction taken out, traps its electron, and the hybrid binds it less than that study does, and by under 0.6 eV if at all, on a structure from that study. Whatever that state's energy, the charges +2 and 0 cross 1.21 eV above the valence-band top and 0.25 eV below the conduction-band bottom. (+1/0) isn't settled: at a charge of +1, the study in r²SCAN, with self-interaction taken out, traps its electron, and the hybrid binds it less than that study does, and by under 0.6 eV if at all, on a structure from that study. The charge of 0 may not be stable at all, since the state at a charge of +1 may lie lower. No negative state was found to be stable in the gap.", "Counting from the valence-band top, the study from r²SCAN's energies, in the same gap, has (+2/+1) at 1.03 eV; (+1/0) unsettled at 1.39 eV. That study's energy at a charge of +1 isn't plain r²SCAN's, whose self-interaction tends to spread a carrier. The trapped electron's energy is taken from its orbital, as calculated in the same structure without that carrier. Not all of that study's levels are settled.", "At a charge of +2, it has 4 Se at 2.62 Å, where Cu had 4 Se at 2.43 Å. At a charge of 0, it has 3 Se at 2.73 to 2.90 Å, 1 In at 3.05 Å and 1 Cu at 3.08 Å, where Cu had 4 Se at 2.43 Å (of which 1 Se is now 3.41 Å away), and lies 1.2 Å off the site.", "With self-interaction taken out, the study in r²SCAN traps an electron 0.44 eV from the conduction-band bottom, at a charge of +1. Methods can differ by half an eV or more on such a carrier, even on one structure.", "No run was made at a negative charge, since the search stops where PBEsol shows no level of the defect's own for more electrons, so such a state isn't ruled out.", "These further numbers aren't settled. A state at a charge of +1 isn't counted, since a carrier is bound less than in r²SCAN with its self-interaction taken out. If it is counted, then by HSE06's own states, at +2, +1 and 0, (+2/+1) lies 0.27 eV below the conduction-band bottom, and (+1/0) lies 0.24 eV below the conduction-band bottom."], "on_the_method": {"known_error": "This sort of defect wasn't checked systematically, but donors' levels deeper than 0.1 eV were 0.3 eV from measured ones on average, and anion vacancies' 0.5 eV."}}, "run_times": {"this_property": ["Our DFT code, r²SCAN single point (8 atoms, 4×4×4 k-mesh): 9 s on 4 vCPUs (Intel Xeon Platinum 8488C).", "Our DFT code, HSE06 single point (8 atoms, 75 k-points): 30 s on 16 vCPUs (Intel Xeon).", "Our DFT code, r²SCAN single point with band energies (8 atoms, 5×5×5 k-mesh, bands at 4 k-points): 11 s on 4 vCPUs (Intel Xeon 6975P-C).", "Our DFT code, r²SCAN DFPT Γ-point phonons, permittivity and Born charges with their ground state (8 atoms, 200 k-points, further k-points of its own for the field's response): 2.2 min on 16 vCPUs (AMD EPYC).", "pydefect, finite-size charge corrections, 18 runs: 1 to 3 s each on 4 vCPUs (AMD EPYC), summing to 35 s.", "Its runs, timed or not, include those on the perfect crystal, and the semilocal search for the defect's structures."]}}